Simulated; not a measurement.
{"formula": "La2Rh3PtP4", "space_group": "P-4m2", "property": "Bader charges", "method": {"name": "r²SCAN, with Bader's analysis of the density", "program": "our DFT code", "known_error": "In our tests on over 100 crystals, our DFT code's and VASP's mean charges of an element differed by 0.01 e in the median, and by about 0.3 e at most, in perchlorates, where our DFT code's match a calculation with all the electrons."}, "notes": ["Sites are numbered by element in the order of the structure's list, and are given only where an element's atoms differ by 0.05 e or more.", "A Bader charge is not an oxidation state: in a salt it's usually smaller, and in an alloy it also counts how the atoms share the space.", "Our own script averages the atoms' charges, and gives any maximum of the density on a bond between two like atoms of a non-metal or metalloid to those atoms.", "Electrons between the atoms, as in an electride, count as an atom's unless the density has a maximum there.", "The values leave out spin–orbit coupling.", "The remaining notes are on the crystal's structure and ground state.", "The magnetic orders were compared without spin–orbit coupling, which is strong on Rh, and can change which is lowest."], "caution": "The crystal's structure or ground state is in some doubt; see the notes after the results.", "values": {"mean_charges_e": {"La": 1.6, "Rh": -0.34, "Pt": -0.58, "P": -0.4}, "charges_of_unlike_sites_e": {"Rh1": -0.21, "Rh2": -0.41, "P1": -0.35, "P2": -0.35, "P3": -0.45}, "mean_basin_volumes_Å3": {"La": 19.5, "Rh": 16.7, "Pt": 19.5, "P": 15.8}}, "structure": {"cell": {"a": 4.231, "c": 9.608}, "sites": [["La", "2g", 0, 0.5, 0.2575], ["Rh", "1a", 0, 0, 0], ["Rh", "2g", 0, 0.5, 0.6086], ["Pt", "1b", 0.5, 0.5, 0], ["P", "1c", 0.5, 0.5, 0.5], ["P", "1d", 0, 0, 0.5], ["P", "2g", 0, 0.5, 0.8596]], "relaxed_in": "r²SCAN", "starting_structure": "a calculated one from the Alexandria database"}, "ground_state": {"method": "r²SCAN", "program": "our DFT code", "energy_above_hull_meV_per_atom": 39, "magnetic_order": "antiferromagnetic", "kind_of_order_is_decided_in_this_method": false}, "notes_on_the_results": {"notes": ["The remaining notes are on the crystal's structure and ground state.", "The magnetic order is undecided, since the lowest states are too close to rank with confidence. DFT often gives a metal weak moments that the real one lacks, so this one's may not be real."]}, "run_times": {"this_property": ["Our DFT code, r²SCAN single point with Bader charges (20 atoms, 288 k-points, spin-polarised): 95 s on 16 vCPUs (AMD EPYC)."]}}